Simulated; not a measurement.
{"formula": "NiIr4Ga5", "space_group": "P4/mmm", "property": "electric field gradients and quadrupole couplings", "method": {"name": "r²SCAN", "program": "our DFT code", "known_error": "These runs use's own PAW data, which differ from the ground state's."}, "notes": ["The gradients are for atoms at rest. Vzz is the tensor's principal value of largest size. A coupling is the size of eQVzz/h, for the isotope's tabulated quadrupole moment Q (Stone, IAEA, INDC(NDS)-0833, 2021). A site's number counts its element's sites in the structure's order.", "Spin–orbit coupling is left out, which can move the gradients at and beside Ir. In our tests it moved some heavy elements' by next to nothing, and Bi's in Bi₂Se₃ by over half."], "caution": "Some of these results are doubtful; see the notes after them.", "structure": {"cell": {"a": 2.987, "c": 15.108}, "sites": [["Ni", "1a", 0, 0, 0], ["Ir", "2g", 0, 0, 0.1945], ["Ir", "2g", 0, 0, 0.3986], ["Ga", "1d", 0.5, 0.5, 0.5], ["Ga", "2h", 0.5, 0.5, 0.0896], ["Ga", "2h", 0.5, 0.5, 0.2953]], "relaxed_in": "r²SCAN", "starting_structure": "a calculated one from the Alexandria database"}, "values": {"sites": {"Ni": {"Vzz_1e21_V_per_m2": -2.56, "asymmetry": 0.0, "isotope": "61Ni", "quadrupole_coupling_size_MHz": 10.0, "highest_NQR_line_MHz": 5.01}, "Ir1": {"Vzz_1e21_V_per_m2": 2.15, "asymmetry": 0.0, "Vzz_axis": "along c", "isotope": "191Ir", "quadrupole_coupling_size_MHz": 42.4, "highest_NQR_line_MHz": 21.2}, "Ir2": {"Vzz_1e21_V_per_m2": 4.92, "asymmetry": 0.0, "Vzz_axis": "along c", "isotope": "191Ir", "quadrupole_coupling_size_MHz": 97.0, "highest_NQR_line_MHz": 48.5}, "Ga1": {"Vzz_1e21_V_per_m2": -0.25, "asymmetry": 0.0, "isotope": "69Ga", "quadrupole_coupling_size_MHz": 1.02, "highest_NQR_line_MHz": 0.512}, "Ga2": {"Vzz_1e21_V_per_m2": -1.31, "asymmetry": 0.0, "isotope": "69Ga", "quadrupole_coupling_size_MHz": 5.4, "highest_NQR_line_MHz": 2.7}, "Ga3": {"Vzz_1e21_V_per_m2": -0.4, "asymmetry": 0.0, "isotope": "69Ga", "quadrupole_coupling_size_MHz": 1.67, "highest_NQR_line_MHz": 0.835}}}, "ground_state": {"method": "r²SCAN", "program": "our DFT code", "energy_above_hull_meV_per_atom": 26, "magnetic_order": "none"}, "notes_on_the_results": {"notes": ["By Löwdin's projections in our DFT code, Ir1's d orbitals hold 8.14 electrons, and dxy + dx²−y² − (dxz + dyz)/2 − dz² is −0.04, with z along the axis of Vzz; Ir2's d orbitals hold 8.14 electrons, and dxy + dx²−y² − (dxz + dyz)/2 − dz² is 0.00, with z along the axis of Vzz. These counts move charge from anions to cations, so they compare only between sites with like neighbours, and to about 0.03 electron. A positive imbalance makes Vzz more positive, but uneven p orbitals, which aren't counted, often outweigh it.", "The gradient at Ir1 and Ir2 is less sure than the known error says.", "The gradient at Ni is less sure than the known error says. In our repeats of gradients over 0.3 × 10²¹ V/m² that passed our other checks, our DFT code's and VASP's sizes differed by over a quarter at 17 of 48 sites of Ni, against 4% of the sites of most other elements.", "At Ni, Ga1, Ga2 and Ga3, a coarser mesh of k-points may change the gradient by up to a quarter, or by 0.04 × 10²¹ V/m² where it is small."]}, "run_times": {"this_property": ["Our DFT code, r²SCAN single point with electric field gradients (10 atoms, 2,888 k-points): 90 s on 4 vCPUs (Intel Xeon).", "Our DFT code, r²SCAN single point with electric field gradients on a coarser k-mesh as a check (10 atoms, 1,350 k-points): 56 s on 4 vCPUs (Intel Xeon).", "Our DFT code, r²SCAN single point (10 atoms, 676 k-points): 26 s on 4 vCPUs (AMD EPYC).", "Together these used 11 vCPU-minutes."]}}